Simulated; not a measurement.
{"series": "Loss of an alkene from NHiPr in MCl2(NHiPr), in the gas", "what_changes": "the central atom, M", "about": "These values are gathered from the members' own records, and the series may have further members that aren't given here. A pair of members is compared in the methods that have both. The methods disagree on it if two put it in opposite orders, each by more than any stated margin, and it's otherwise too close to tell if one is within that margin. Signs are counted likewise. A percentage is null where the mean size is within the margin. Agreement between methods doesn't show that they're right.", "quantities": [{"quantity": "the reaction's enthalpy at 298 K, in kJ/mol", "methods_and_checks": ["Single points, in Gaussian bases, on PBE0-D3(BJ) structures, with shared vibrational and spin–orbit terms. CCSD(T) is in a triple-zeta basis, with MP2's correction to quadruple zeta. A member may never have been made. The check that follows covers only the members that are marked as within it. On 16 measured enthalpies of reductive elimination (of H2, CH4, SiH4 or a halogen, mostly from groups 13 and 14), ωB97M-V is off by a mean of 11 kJ/mol (3.7%), and passes the marks that were set beforehand."], "members": [{"member": "BCl2(NHiPr)", "ωB97M-V": 74.8, "PBE0-D3(BJ)": 85.6, "r²SCAN-D4": 76.5, "ωB97M(2)": 78.5, "CCSD(T)": 74.8}, {"member": "AlCl2(NHiPr)", "ωB97M-V": 64.0, "PBE0-D3(BJ)": 75.3, "r²SCAN-D4": 66.2, "ωB97M(2)": 67.2, "CCSD(T)": 62.7}, {"member": "GaCl2(NHiPr)", "note": "The DFT code warned of the saddle in ωB97M-V (changed spin), so that method's value is less sure. Its own record has more doubts.", "ωB97M-V": 67.4, "PBE0-D3(BJ)": 78.6, "r²SCAN-D4": 70.5, "ωB97M(2)": 71.6, "CCSD(T)": 67.9}, {"member": "InCl2(NHiPr)", "note": "ωB97M-V's barrier is 28 kJ/mol above CCSD(T)'s 278 (both electronic), so the main value is unsure. Its own record has more doubts.", "ωB97M-V": 66.2, "PBE0-D3(BJ)": 77.2, "r²SCAN-D4": 69.6, "ωB97M(2)": 69.8, "CCSD(T)": 66.4}], "agreement": {"margin": 4.0, "all methods": {"on_each_member's_sign": {"agree": 4, "disagree": 0}, "on_each_pair's_order": {"agree": 3, "disagree": 0, "too_close_to_tell": 3}}, "PBE0-D3(BJ) against ωB97M-V": {"on_each_member's_sign": {"agree": 4, "disagree": 0}, "on_each_pair's_order": {"agree": 3, "disagree": 0, "too_close_to_tell": 3}, "mean_difference": 11.1, "mean_absolute_difference_as_percent_of_the_mean_size": 16.3, "mean_absolute_difference_in_changes_between_members_as_percent_of_their_mean_size": 5.1}, "r²SCAN-D4 against ωB97M-V": {"on_each_member's_sign": {"agree": 4, "disagree": 0}, "on_each_pair's_order": {"agree": 3, "disagree": 0, "too_close_to_tell": 3}, "mean_difference": 2.6, "mean_absolute_difference_as_percent_of_the_mean_size": 3.8, "mean_absolute_difference_in_changes_between_members_as_percent_of_their_mean_size": 17.9}, "ωB97M(2) against ωB97M-V": {"on_each_member's_sign": {"agree": 4, "disagree": 0}, "on_each_pair's_order": {"agree": 3, "disagree": 0, "too_close_to_tell": 3}, "mean_difference": 3.67, "mean_absolute_difference_as_percent_of_the_mean_size": 5.4, "mean_absolute_difference_in_changes_between_members_as_percent_of_their_mean_size": 9.2}, "CCSD(T) against ωB97M-V": {"on_each_member's_sign": {"agree": 4, "disagree": 0}, "on_each_pair's_order": {"agree": 3, "disagree": 0, "too_close_to_tell": 3}, "mean_difference": -0.15, "mean_absolute_difference_as_percent_of_the_mean_size": 0.7, "mean_absolute_difference_in_changes_between_members_as_percent_of_their_mean_size": 16.7}}}, {"quantity": "the saddle point's enthalpy over the separate reactants at 298 K, in kJ/mol", "methods_and_checks": ["Single points, in Gaussian bases, on PBE0-D3(BJ) structures, with shared vibrational and spin–orbit terms. CCSD(T) is in a triple-zeta basis, with MP2's correction to quadruple zeta. A member may never have been made. The check that follows covers only the members that are marked as within it. A check on 9 measured activation energies (of β-hydride elimination from alkyls of B, Al and Ga, and of the decay of SiH4, Si2H6 and GeH4) missed its marks, as only 5 gave a saddle in PBE0. With ωB97M-V added for such saddles, 9 of the same cases give one, and ωB97M-V is off by a mean of 10 kJ/mol (6.3%), and most on Si2H6, whose saddle lies under its products. Its changes between like molecules are 83% off, and too few are clear for a verdict."], "members": [{"member": "BCl2(NHiPr)", "ωB97M-V": 322.9, "PBE0-D3(BJ)": 317.9, "r²SCAN-D4": 300.5, "ωB97M(2)": 329.7, "CCSD(T)": 331.9}, {"member": "AlCl2(NHiPr)", "ωB97M-V": 313.8, "PBE0-D3(BJ)": 303.7, "r²SCAN-D4": 300.9, "ωB97M(2)": 319.7, "CCSD(T)": 319.6}, {"member": "GaCl2(NHiPr)", "note": "The DFT code warned of the saddle in ωB97M-V (changed spin), so that method's value is less sure. The DFT code warned of the saddle in ωB97M(2) (changed spin), so that method's value is less sure. The DFT code warned of the saddle in r²SCAN-D4 (changed spin), so that method's value is less sure.", "ωB97M-V": 328.8, "PBE0-D3(BJ)": 292.1, "r²SCAN-D4": 273.6, "ωB97M(2)": 324.1, "CCSD(T)": 309.5}, {"member": "InCl2(NHiPr)", "note": "ωB97M-V's barrier is 28 kJ/mol above CCSD(T)'s 278 (both electronic), so the main value is unsure. In ωB97M-V, the saddle is a mixture of spins (⟨S²⟩ is 0.23, against 0.00 for a pure singlet), and its energy isn't corrected for that.", "ωB97M-V": 290.7, "PBE0-D3(BJ)": 251.6, "r²SCAN-D4": 231.9, "ωB97M(2)": 285.0, "CCSD(T)": 262.3}], "agreement": {"margin": 4.0, "all methods": {"on_each_member's_sign": {"agree": 4, "disagree": 0}, "on_each_pair's_order": {"agree": 3, "disagree": 2, "too_close_to_tell": 1}}, "PBE0-D3(BJ) against ωB97M-V": {"on_each_member's_sign": {"agree": 4, "disagree": 0}, "on_each_pair's_order": {"agree": 4, "disagree": 2}, "mean_difference": -22.7, "mean_absolute_difference_as_percent_of_the_mean_size": 7.2, "mean_absolute_difference_in_changes_between_members_as_percent_of_their_mean_size": 104.5}, "r²SCAN-D4 against ωB97M-V": {"on_each_member's_sign": {"agree": 4, "disagree": 0}, "on_each_pair's_order": {"agree": 3, "disagree": 2, "too_close_to_tell": 1}, "mean_difference": -37.3, "mean_absolute_difference_as_percent_of_the_mean_size": 11.9, "mean_absolute_difference_in_changes_between_members_as_percent_of_their_mean_size": 138.2}, "ωB97M(2) against ωB97M-V": {"on_each_member's_sign": {"agree": 4, "disagree": 0}, "on_each_pair's_order": {"agree": 5, "disagree": 1}, "mean_difference": 0.575, "mean_absolute_difference_as_percent_of_the_mean_size": 1.8, "mean_absolute_difference_in_changes_between_members_as_percent_of_their_mean_size": 39.0}, "CCSD(T) against ωB97M-V": {"on_each_member's_sign": {"agree": 4, "disagree": 0}, "on_each_pair's_order": {"agree": 4, "disagree": 2}, "mean_difference": -8.22, "mean_absolute_difference_as_percent_of_the_mean_size": 5.0, "mean_absolute_difference_in_changes_between_members_as_percent_of_their_mean_size": 111.3}}}]}